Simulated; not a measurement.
{"subject": "Diffusion of Sn along the Σ5 (310)[001] symmetric tilt boundary of Rh (fcc)", "series": ["Solutes and the host's own atoms diffusing along the Σ5 (310)[001] symmetric tilt boundary of Rh (fcc), in which the moving element changes", "Diffusion of Sn along grain boundaries of Rh (fcc), in which the boundary changes", "Diffusion of Sn along the Σ5 (310)[001] symmetric tilt boundary of metals, in which the host changes"], "method": "Plane-wave PAW r²SCAN, at a cutoff of 450 eV, with no spin–orbit coupling, zero-point energy, tunnelling or entropy. The periodic cell has 152 sites and one defect, 9.7 Å from its images. Its size is fixed, as are the atoms at its second boundary, 11.8 Å away. The perfect crystal's cell has 108 sites, and meshes that are about as dense. A learned potential proposed the defect's forms and the hops between them, some of several atoms at once, within about 4.5 Å of the boundary. An optimiser of ours then relaxed on r²SCAN's forces the forms that might be lowest, and the forms and saddles of the lowest routes, aiming at 0.03 eV/Å, on 4 k-points and with a Gaussian smearing of 0.25 eV. Those runs had no spin. Hops in which atoms pass from site to site in a ring round the cell were left out. Each relaxed hop was traced from end to end, in steps that move no atom by more than about 1 Å, so a short one may have no points but its ends and its top. No frequencies were calculated. Each energy is a single point on 28 k-points, with a search for lower electronic states, extrapolated from a smearing of 0.15 eV. There the program solves a few k-points and interpolates to the rest, and the search's trials take a coarser mesh. The other methods are such single points on r²SCAN's deciding structures, on 28 k-points, scaled to their own volume of Rh: PBEsol (360 eV, lengths × 0.9943) and RPBE (360 eV, lengths × 1.0142). Lengths, charges and moments are r²SCAN's. A route is a chain of hops that carries Sn on without end, at least partly along the named direction, and its migration barrier is its highest point over that defect's lowest form. A guest and its vacancy or extra atom travel together, within about half the cell's width, so routes on which they part are left out. Each activation energy counts from the lowest state in its own cell, so where the boundary binds the mover it can have a higher one than the crystal and still carry more. An activation energy adds the cost of forming that defect from the lowest state of Sn in the same cell, with the host's atoms taken from or given to the perfect crystal.", "known_errors": "In random cases without a gap, a second search, twice as hard and on another potential, changed the easiest direction's value by 0.03 eV on average (2% of the mean value), and by over 0.1 eV in 4 of 32, and the other direction's by 0.02 eV on average (1% of the mean value), and by over 0.1 eV in 3 of 32. In tests, mostly of metals' grain boundaries, a new search in a cell of about twice the area changed the easiest direction's value by 0.15 eV on average (8% of the mean value), and by over 0.1 eV in 7 of 12, and the other direction's by 0.13 eV on average (6% of the mean value), and by over 0.1 eV in 3 of 11. One ordered boundary or interface at 0 K isn't a real one, which is more disordered and has many routes.", "lab_check": "This sort missed its lab check, of activation energies in metals. Differences between guests in one metal were off by 0.41 eV, or 148% of their measured size. Differences between metals' self-diffusion were off by 0.50 eV, or 54% of their measured size. Most guests' measurements are of the triple product, which includes segregation, and were compared with the route's top over the guest in the perfect crystal. The median of three of our higher-energy boundaries stood for a polycrystal. Each was taken in its easiest direction, though a real polycrystal needs the harder ones too.", "clean_boundary": {"method": "r²SCAN", "crystal": "fcc", "sigma": 5, "disorientation_deg": 36.87, "energy_J_m2": 1.458, "excess_volume_A": 0.35, "work_of_separation_J_m2": 4.14, "roomiest_hole_radius_A": 2.08, "roomiest_hole_radius_in_the_bulk_A": 1.9, "repeat_in_coincidence_cells": 1, "found_by": "A search of 3,467 trials on interatomic potentials, ranked by the learned PET-MAD, varied the grains' slide, the boundary's number of atoms and its repeat, at the crystal's composition. r²SCAN relaxed the lowest candidates, and this is the lowest of those that ended soundly, or the simplest that ties with it."}, "doubts": ["Some of these results are doubtful; see the notes after them."], "in_the_perfect_crystal": [{"defect": "Sn on a site", "searched": {"PET-MAD": {"starts": 5, "forms": 1}, "r²SCAN": {"forms": 1}}, "forms": [{"form": "A", "Sn": {"neighbours_A": {"Rh": [2.73, 2.73, 2.73, 2.73, 2.73, 2.73, 2.73, 2.73, 2.73, 2.73, 2.73, 2.73]}, "next_atom_beyond_those_A": 3.8, "Voronoi_volume_A3": 14.4, "from_the_nearest_Rh_site_A": 0.0, "Bader_charge_e": 0.91}, "over_the_lowest_form_eV": {"r²SCAN": 0.0}}], "lowest_form_over_the_lowest_state_of_Sn_here_eV": {"r²SCAN": 0.0, "PBEsol": 0.0, "RPBE": 0.0}}, {"defect": "Sn in place of Rh, with one Rh vacancy", "searched": {"PET-MAD": {"starts": 20, "forms": 4, "paths": 9}, "r²SCAN": {"forms": 2, "paths": 2, "further_tops_looked_at": 1}}, "forms": [{"form": "A", "Sn": {"neighbours_A": {"Rh": [2.67, 2.67, 2.67, 2.67, 2.73, 2.73, 2.79, 2.79, 2.79, 2.79, 2.84]}, "next_atom_beyond_those_A": 3.66, "Voronoi_volume_A3": 15.8, "from_the_nearest_Rh_site_A": 0.15, "Bader_charge_e": 0.87}, "emptiest_Rh_site_before_it_was_emptied": {"neighbours_A": {"Rh": [2.69, 2.69, 2.69, 2.69, 2.69, 2.69, 2.69, 2.69, 2.69, 2.69, 2.69, 2.69]}, "next_atom_beyond_those_A": 3.8, "Voronoi_volume_A3": 13.7}, "nearest_atom_to_that_site_now_A": 2.54, "Sn_to_that_A": 2.54, "over_the_lowest_form_eV": {"r²SCAN": 0.0}}, {"form": "B", "Sn": {"neighbours_A": {"Rh": [2.72, 2.72, 2.72, 2.73, 2.73, 2.73, 2.74, 2.74, 2.74, 2.74, 2.75, 2.75]}, "next_atom_beyond_those_A": 3.79, "Voronoi_volume_A3": 14.5, "from_the_nearest_Rh_site_A": 0.01, "Bader_charge_e": 0.89}, "emptiest_Rh_site_before_it_was_emptied": {"neighbours_A": {"Rh": [2.69, 2.69, 2.69, 2.69, 2.69, 2.69, 2.69, 2.69, 2.69, 2.69, 2.69, 2.69]}, "next_atom_beyond_those_A": 3.8, "Voronoi_volume_A3": 13.7}, "nearest_atom_to_that_site_now_A": 2.61, "Sn_to_that_A": 4.64, "over_the_lowest_form_eV": {"r²SCAN": 0.31}}], "lowest_form_over_the_lowest_state_of_Sn_here_eV": {"r²SCAN": 1.5, "PBEsol": 1.69, "RPBE": 1.39}, "main_hops": [{"hop": 1, "between_forms": ["A", "A"], "atoms_that_move_A": [["Sn", 2.4]], "Sn_at_the_top": {"neighbours_A": {"Rh": [2.49, 2.49, 2.49, 2.49]}, "next_atom_beyond_those_A": 2.97, "Voronoi_volume_A3": 17.8, "Bader_charge_e": 0.93}, "top_over_its_two_ends_eV": {"r²SCAN": [0.87, 0.87]}, "top_over_the_lowest_form_eV": {"r²SCAN": 0.87}}, {"hop": 2, "between_forms": ["A", "B"], "atoms_that_move_A": [["Rh", 2.58]], "Rh_at_the_top": {"neighbours_A": {"Rh": [2.45, 2.46, 2.47, 2.48, 2.87, 2.9, 2.93, 2.94]}, "next_atom_beyond_those_A": 3.42, "Voronoi_volume_A3": 17.2, "Bader_charge_e": 0.07}, "top_over_its_two_ends_eV": {"r²SCAN": [1.92, 1.62]}, "top_over_the_lowest_form_eV": {"r²SCAN": 1.92}}], "lowest_route_in_any_direction": {"hops_in_a_repeat": 7, "repeat_A": 2.69, "highest_hop": 2, "migration_barrier_eV": {"r²SCAN": 1.92, "PBEsol": 2.06, "RPBE": 1.77}}}, {"defect": "Sn as an interstitial, or on a site beside an interstitial Rh atom", "not_calculated": "The learned potential put this defect's forms, and any routes that it found, over 1 eV above another's."}], "at_the_boundary": [{"defect": "Sn on a site", "searched": {"PET-MAD": {"starts": 23, "forms": 7}, "r²SCAN": {"forms": 2}}, "forms": [{"form": "A", "Sn": {"height_A": 0.82, "neighbours_A": {"Rh": [2.7, 2.7, 2.73, 2.73, 2.83, 2.86, 2.86, 2.86, 2.86, 2.93, 3.17]}, "next_atom_beyond_those_A": 3.42, "Voronoi_volume_A3": 16.9, "from_the_nearest_Rh_site_A": 0.18, "Bader_charge_e": 0.85}, "over_the_lowest_form_eV": {"r²SCAN": 0.0}}], "lowest_form_over_the_lowest_state_of_Sn_here_eV": {"r²SCAN": 0.0, "PBEsol": 0.0, "RPBE": 0.0}}, {"defect": "Sn in place of Rh, with one Rh vacancy", "searched": {"PET-MAD": {"starts": 167, "forms": 149, "paths": 437}, "r²SCAN": {"forms": 18, "paths": 13, "further_tops_looked_at": 8}}, "forms": [{"form": "A", "Sn": {"height_A": 0.08, "neighbours_A": {"Rh": [2.66, 2.66, 2.74, 2.77, 2.77, 2.9, 2.91, 2.98, 2.99]}, "next_atom_beyond_those_A": 3.37, "Voronoi_volume_A3": 18.6, "from_the_nearest_Rh_site_A": 0.55, "Bader_charge_e": 0.75}, "emptiest_Rh_site_before_it_was_emptied": {"height_A": 1.77, "neighbours_A": {"Rh": [2.45, 2.6, 2.63, 2.63, 2.64, 2.64, 2.67, 2.67, 2.72, 2.72]}, "next_atom_beyond_those_A": 3.56, "Voronoi_volume_A3": 14.3}, "nearest_atom_to_that_site_now_A": 1.9, "Sn_to_that_A": 1.9, "over_the_lowest_form_eV": {"r²SCAN": 0.0}}, {"form": "B", "Sn": {"height_A": 0.52, "neighbours_A": {"Rh": [2.66, 2.67, 2.68, 2.81, 2.86, 2.9, 3.06, 3.06, 3.07, 3.13, 3.24, 3.3]}, "next_atom_beyond_those_A": 3.41, "Voronoi_volume_A3": 18.3, "from_the_nearest_Rh_site_A": 0.54, "Bader_charge_e": 0.81}, "emptiest_Rh_site_before_it_was_emptied": {"height_A": 0.58, "neighbours_A": {"Rh": [2.45, 2.59, 2.59, 2.6, 2.61, 2.7, 2.7, 2.72, 2.72]}, "next_atom_beyond_those_A": 3.22, "Voronoi_volume_A3": 14.4}, "nearest_atom_to_that_site_now_A": 2.25, "Sn_to_that_A": 2.25, "over_the_lowest_form_eV": {"r²SCAN": 0.26}}, {"form": "C", "Sn": {"height_A": 0.66, "neighbours_A": {"Rh": [2.57, 2.57, 2.62, 2.67, 2.67, 2.76, 2.81, 3.06, 3.07]}, "next_atom_beyond_those_A": 3.45, "Voronoi_volume_A3": 17.2, "from_the_nearest_Rh_site_A": 0.47, "Bader_charge_e": 0.74}, "emptiest_Rh_site_before_it_was_emptied": {"height_A": 1.77, "neighbours_A": {"Rh": [2.45, 2.6, 2.63, 2.63, 2.64, 2.64, 2.67, 2.67, 2.72, 2.72]}, "next_atom_beyond_those_A": 3.56, "Voronoi_volume_A3": 14.3}, "nearest_atom_to_that_site_now_A": 2.15, "Sn_to_that_A": 2.15, "over_the_lowest_form_eV": {"r²SCAN": 0.31}}, {"form": "D", "Sn": {"height_A": 0.77, "neighbours_A": {"Rh": [2.59, 2.61, 2.63, 2.63, 2.65, 2.78]}, "next_atom_beyond_those_A": 3.1, "Voronoi_volume_A3": 17.9, "from_the_nearest_Rh_site_A": 0.52, "Bader_charge_e": 0.77}, "emptiest_Rh_site_before_it_was_emptied": {"height_A": 2.27, "neighbours_A": {"Rh": [2.59, 2.59, 2.67, 2.67, 2.68, 2.68, 2.69, 2.7, 2.71, 2.71, 2.73]}, "next_atom_beyond_those_A": 3.31, "Voronoi_volume_A3": 14.2}, "nearest_atom_to_that_site_now_A": 2.11, "Sn_to_that_A": 2.11, "over_the_lowest_form_eV": {"r²SCAN": 0.55}}, {"form": "E", "Sn": {"height_A": 0.5, "neighbours_A": {"Rh": [2.49, 2.61, 2.64, 2.72, 2.75, 2.75, 2.76, 2.9, 3.12]}, "next_atom_beyond_those_A": 3.33, "Voronoi_volume_A3": 17.8, "from_the_nearest_Rh_site_A": 0.18, "Bader_charge_e": 0.76}, "emptiest_Rh_site_before_it_was_emptied": {"height_A": 0.99, "neighbours_A": {"Rh": [2.7, 2.7, 2.72, 2.72, 2.72, 2.72, 2.73, 2.73, 2.73, 2.77]}, "next_atom_beyond_those_A": 3.31, "Voronoi_volume_A3": 16.0}, "nearest_atom_to_that_site_now_A": 2.53, "Sn_to_that_A": 2.53, "over_the_lowest_form_eV": {"r²SCAN": 0.6}}, {"form": "F", "Sn": {"height_A": 0.5, "neighbours_A": {"Rh": [2.48, 2.62, 2.64, 2.7, 2.73, 2.77, 2.78, 2.85, 2.88, 3.24, 3.25]}, "next_atom_beyond_those_A": 3.73, "Voronoi_volume_A3": 15.8, "from_the_nearest_Rh_site_A": 0.14, "Bader_charge_e": 0.78}, "emptiest_Rh_site_before_it_was_emptied": {"height_A": 0.58, "neighbours_A": {"Rh": [2.45, 2.59, 2.59, 2.6, 2.61, 2.7, 2.7, 2.72, 2.72]}, "next_atom_beyond_those_A": 3.22, "Voronoi_volume_A3": 14.4}, "nearest_atom_to_that_site_now_A": 2.06, "Sn_to_that_A": 4.86, "host_atoms_well_off_their_sites": 1, "over_the_lowest_form_eV": {"r²SCAN": 0.77}}, {"form": "G", "Sn": {"height_A": 0.57, "neighbours_A": {"Rh": [2.51, 2.64, 2.65, 2.68, 2.68, 2.74, 2.75, 2.77, 2.78]}, "next_atom_beyond_those_A": 3.23, "Voronoi_volume_A3": 15.3, "from_the_nearest_Rh_site_A": 0.02, "Bader_charge_e": 0.75}, "emptiest_Rh_site_before_it_was_emptied": {"height_A": 0.58, "neighbours_A": {"Rh": [2.45, 2.59, 2.59, 2.6, 2.61, 2.7, 2.7, 2.72, 2.72]}, "next_atom_beyond_those_A": 3.22, "Voronoi_volume_A3": 14.4}, "nearest_atom_to_that_site_now_A": 2.28, "Sn_to_that_A": 3.79, "over_the_lowest_form_eV": {"r²SCAN": 0.78}}], "main_hops": [{"hop": 1, "between_forms": ["E", "B"], "atoms_that_move_A": [["Sn", 2.07]], "Sn_at_the_top": {"height_A": 0.19, "neighbours_A": {"Rh": [2.47, 2.55, 2.63, 2.78, 2.78, 2.86]}, "next_atom_beyond_those_A": 3.17, "Voronoi_volume_A3": 19.1, "Bader_charge_e": 0.8}, "top_over_its_two_ends_eV": {"r²SCAN": [0.14, 0.48]}, "top_over_the_lowest_form_eV": {"r²SCAN": 0.74}}, {"hop": 2, "between_forms": ["F", "B"], "atoms_that_move_A": [["Sn", 2.11], ["Rh", 2.01]], "Sn_at_the_top": {"height_A": 0.04, "neighbours_A": {"Rh": [2.47, 2.57, 2.64, 2.69, 2.76, 2.79, 3.0, 3.05]}, "next_atom_beyond_those_A": 3.24, "Voronoi_volume_A3": 17.5, "Bader_charge_e": 0.85}, "top_over_its_two_ends_eV": {"r²SCAN": [0.41, 0.92]}, "top_over_the_lowest_form_eV": {"r²SCAN": 1.18}}, {"hop": 3, "between_forms": ["F", "one that isn't listed"], "atoms_that_move_A": [["Rh", 2.02], ["Rh", 0.9]], "Rh_at_the_top": {"height_A": 0.49, "neighbours_A": {"Rh": [2.51, 2.53, 2.54, 2.7, 2.82]}, "next_atom_beyond_those_A": 3.11, "Voronoi_volume_A3": 18.2, "Bader_charge_e": 0.05}, "top_over_the_lowest_form_eV": {"r²SCAN": 1.27}}, {"hop": 4, "between_forms": ["D", "C"], "atoms_that_move_A": [["Rh", 2.82]], "Rh_at_the_top": {"height_A": 1.71, "neighbours_A": {"Rh": [2.51, 2.53, 2.71, 2.74, 2.77, 2.82, 2.98], "Sn": [2.51]}, "next_atom_beyond_those_A": 3.21, "Voronoi_volume_A3": 17.1, "Bader_charge_e": -0.11}, "top_over_its_two_ends_eV": {"r²SCAN": [0.82, 1.06]}, "top_over_the_lowest_form_eV": {"r²SCAN": 1.37}}, {"hop": 5, "between_forms": ["E", "G"], "atoms_that_move_A": [["Rh", 2.65]], "Rh_at_the_top": {"height_A": 0.07, "neighbours_A": {"Rh": [2.41, 2.55, 2.59, 2.63, 2.84, 2.86], "Sn": [2.92]}, "next_atom_beyond_those_A": 3.16, "Voronoi_volume_A3": 18.4, "Bader_charge_e": -0.01}, "top_over_its_two_ends_eV": {"r²SCAN": [0.78, 0.61]}, "top_over_the_lowest_form_eV": {"r²SCAN": 1.39}}], "lowest_route_along_[001]": {"hops_in_a_repeat": 16, "repeat_A": {"[001]": 3.8, "[1-30]": 0.0}, "highest_hop": 4, "migration_barrier_eV": {"r²SCAN": 1.37, "PBEsol": 1.48, "RPBE": 1.27}}, "lowest_route_along_[1-30]": {"hops_in_a_repeat": 12, "repeat_A": {"[001]": 0.0, "[1-30]": 6.01}, "highest_hop": 5, "migration_barrier_eV": {"r²SCAN": 1.39, "PBEsol": 1.53, "RPBE": 1.28}}}, {"defect": "Sn as an interstitial, or on a site beside an interstitial Rh atom", "searched": {"PET-MAD": {"starts": 147, "forms": 72, "paths": 1208}, "r²SCAN": {"forms": 11, "paths": 8, "further_tops_looked_at": 15}}, "forms": [{"form": "A", "Sn": {"height_A": 2.55, "neighbours_A": {"Rh": [2.73, 2.74, 2.74, 2.81, 2.81, 2.81, 2.81, 2.92, 2.96, 2.97, 3.04, 3.2, 3.2]}, "next_atom_beyond_those_A": 3.69, "Voronoi_volume_A3": 16.9, "from_the_nearest_Rh_site_A": 0.36, "Bader_charge_e": 0.86}, "Rh_atom_farthest_off_a_site": {"height_A": 1.15, "neighbours_A": {"Rh": [2.45, 2.5, 2.55, 2.56, 2.59, 2.7, 2.73, 2.76, 3.04], "Sn": [2.81]}, "next_atom_beyond_those_A": 3.32, "Voronoi_volume_A3": 14.5, "from_the_nearest_Rh_site_A": 1.53}, "Sn_to_that_A": 2.81, "host_atoms_well_off_their_sites": 4, "over_the_lowest_form_eV": {"r²SCAN": 0.0}}, {"form": "B", "Sn": {"height_A": 0.44, "neighbours_A": {"Rh": [2.73, 2.73, 2.73, 2.81, 2.81, 2.81, 2.81, 2.93, 2.97, 2.97, 3.05, 3.19, 3.19]}, "next_atom_beyond_those_A": 3.69, "Voronoi_volume_A3": 16.9, "from_the_nearest_Rh_site_A": 0.69, "Bader_charge_e": 0.86}, "Rh_atom_farthest_off_a_site": {"height_A": 1.17, "neighbours_A": {"Rh": [2.47, 2.56, 2.57, 2.59, 2.6, 2.62, 2.67, 2.68, 2.69, 2.83]}, "next_atom_beyond_those_A": 3.55, "Voronoi_volume_A3": 14.0, "from_the_nearest_Rh_site_A": 1.72}, "Sn_to_that_A": 4.49, "host_atoms_well_off_their_sites": 8, "over_the_lowest_form_eV": {"r²SCAN": 0.02}}, {"form": "C", "Sn": {"height_A": 0.75, "neighbours_A": {"Rh": [2.69, 2.72, 2.74, 2.82, 2.83, 2.85, 2.86, 2.91, 2.96, 3.09, 3.13, 3.26, 3.33]}, "next_atom_beyond_those_A": 3.4, "Voronoi_volume_A3": 17.3, "from_the_nearest_Rh_site_A": 0.29, "Bader_charge_e": 0.85}, "Rh_atom_farthest_off_a_site": {"height_A": 1.21, "neighbours_A": {"Rh": [2.46, 2.49, 2.5, 2.53, 2.6, 2.67, 2.7, 2.82, 2.83, 3.02]}, "next_atom_beyond_those_A": 3.41, "Voronoi_volume_A3": 14.4, "from_the_nearest_Rh_site_A": 1.51}, "Sn_to_that_A": 4.69, "host_atoms_well_off_their_sites": 4, "over_the_lowest_form_eV": {"r²SCAN": 0.09}}, {"form": "D", "Sn": {"height_A": 1.26, "neighbours_A": {"Rh": [2.51, 2.52, 2.57, 2.6, 2.7, 2.73, 2.82, 2.85, 2.89]}, "next_atom_beyond_those_A": 3.18, "Voronoi_volume_A3": 15.5, "from_the_nearest_Rh_site_A": 1.4, "Bader_charge_e": 0.85}, "Rh_atom_farthest_off_a_site": {"height_A": 1.14, "neighbours_A": {"Rh": [2.48, 2.52, 2.52, 2.52, 2.56, 2.71, 2.79, 2.97, 3.01], "Sn": [2.73]}, "next_atom_beyond_those_A": 3.28, "Voronoi_volume_A3": 14.6, "from_the_nearest_Rh_site_A": 1.6}, "Sn_to_that_A": 2.73, "host_atoms_well_off_their_sites": 3, "over_the_lowest_form_eV": {"r²SCAN": 0.32}}, {"form": "E", "Sn": {"height_A": 0.31, "neighbours_A": {"Rh": [2.53, 2.58, 2.58, 2.74, 2.77, 2.87, 2.87, 2.9, 2.91, 2.92, 3.19, 3.2]}, "next_atom_beyond_those_A": 3.54, "Voronoi_volume_A3": 16.0, "from_the_nearest_Rh_site_A": 0.93, "Bader_charge_e": 0.89}, "Rh_atom_farthest_off_a_site": {"height_A": 0.74, "neighbours_A": {"Rh": [2.41, 2.44, 2.44, 2.48, 2.59, 2.59, 2.8, 2.86, 2.87], "Sn": [2.53]}, "next_atom_beyond_those_A": 3.26, "Voronoi_volume_A3": 13.1, "from_the_nearest_Rh_site_A": 1.88}, "Sn_to_that_A": 2.53, "host_atoms_well_off_their_sites": 1, "over_the_lowest_form_eV": {"r²SCAN": 0.48}}, {"form": "F", "Sn": {"height_A": 0.97, "neighbours_A": {"Rh": [2.6, 2.68, 2.7, 2.75, 2.78, 2.79, 2.8, 2.81, 2.82, 2.86]}, "next_atom_beyond_those_A": 3.23, "Voronoi_volume_A3": 16.2, "from_the_nearest_Rh_site_A": 0.06, "Bader_charge_e": 0.87}, "Rh_atom_farthest_off_a_site": {"height_A": 1.03, "neighbours_A": {"Rh": [2.49, 2.49, 2.5, 2.5, 2.53, 2.57, 2.62, 2.73, 2.74]}, "next_atom_beyond_those_A": 3.05, "Voronoi_volume_A3": 13.6, "from_the_nearest_Rh_site_A": 1.69}, "Sn_to_that_A": 4.34, "host_atoms_well_off_their_sites": 4, "over_the_lowest_form_eV": {"r²SCAN": 0.48}}], "main_hops": [{"hop": 1, "between_forms": ["one that isn't listed", "D"], "atoms_that_move_A": [["Rh", 1.71], ["Rh", 1.64], ["Rh", 1.47], ["Sn", 1.36], ["Rh", 1.23], ["Rh", 1.21], ["Rh", 1.2]], "Sn_at_the_top": {"height_A": 1.68, "neighbours_A": {"Rh": [2.56, 2.57, 2.59, 2.6, 2.64, 2.71, 2.73, 2.76, 2.78, 2.98]}, "next_atom_beyond_those_A": 3.37, "Voronoi_volume_A3": 15.0, "Bader_charge_e": 0.89}, "top_over_the_lowest_form_eV": {"r²SCAN": 0.73}}, {"hop": 2, "between_forms": ["D", "F"], "atoms_that_move_A": [["Rh", 2.1], ["Rh", 1.82], ["Sn", 1.58], ["Rh", 1.57], ["Rh", 1.25], ["Rh", 1.23], ["Rh", 1.01]], "Sn_at_the_top": {"height_A": 1.18, "neighbours_A": {"Rh": [2.56, 2.63, 2.66, 2.67, 2.69, 2.72, 2.73, 2.77, 2.84, 2.9, 2.94]}, "next_atom_beyond_those_A": 3.53, "Voronoi_volume_A3": 15.1, "Bader_charge_e": 0.88}, "top_over_its_two_ends_eV": {"r²SCAN": [0.46, 0.3]}, "top_over_the_lowest_form_eV": {"r²SCAN": 0.78}}, {"hop": 3, "between_forms": ["D", "E"], "atoms_that_move_A": [["Sn", 1.91], ["Rh", 1.89], ["Rh", 1.59], ["Rh", 1.31], ["Rh", 1.25]], "Sn_at_the_top": {"height_A": 0.18, "neighbours_A": {"Rh": [2.48, 2.55, 2.55, 2.64, 2.64, 2.65, 2.7, 2.84, 2.93, 2.93]}, "next_atom_beyond_those_A": 3.41, "Voronoi_volume_A3": 14.9, "Bader_charge_e": 0.88}, "top_over_its_two_ends_eV": {"r²SCAN": [0.61, 0.46]}, "top_over_the_lowest_form_eV": {"r²SCAN": 0.93}}], "lowest_route_along_[001]": {"hops_in_a_repeat": 8, "repeat_A": {"[001]": 3.8, "[1-30]": 0.0}, "highest_hop": 2, "migration_barrier_eV": {"r²SCAN": 0.78, "PBEsol": 0.83, "RPBE": 0.71}}, "lowest_route_along_[1-30]": {"hops_in_a_repeat": 8, "repeat_A": {"[001]": 0.0, "[1-30]": 6.01}, "highest_hop": 3, "migration_barrier_eV": {"r²SCAN": 0.93, "PBEsol": 1.05, "RPBE": 0.89}}}], "result": {"in the perfect crystal": {"carried_in_r²SCAN_by": "Sn in place of Rh, with one Rh vacancy", "activation_energy_eV": {"r²SCAN": 3.42, "PBEsol": 3.75, "RPBE": 3.16}}, "along [001]": {"carried_in_r²SCAN_by": "Sn as an interstitial, or on a site beside an interstitial Rh atom", "activation_energy_eV": {"r²SCAN": 1.72, "PBEsol": 1.86, "RPBE": 1.58}}, "along [1-30]": {"carried_in_r²SCAN_by": "Sn as an interstitial, or on a site beside an interstitial Rh atom", "activation_energy_eV": {"r²SCAN": 1.87, "PBEsol": 2.08, "RPBE": 1.75}}, "segregation_energy_eV_negative_if_bound": {"r²SCAN": -0.52, "PBEsol": -0.64, "RPBE": -0.52}, "easiest_top_over_the_lowest_state_in_the_perfect_crystal_eV": {"r²SCAN": 1.2, "PBEsol": 1.22, "RPBE": 1.05}, "easiest_direction_less_the_perfect_crystal_eV": {"r²SCAN": -1.7, "PBEsol": -1.89, "RPBE": -1.59}, "agreement": "The methods agree on the sign. In r²SCAN, PBEsol and RPBE the activation energy is lower along the boundary. They span 0.30 eV, or 16% of the largest.", "with_the_segregation_energy_counted": {"about": "That difference plus the segregation energy is the change in the activation energy of the flux of Sn, while it's dilute and in equilibrium with the perfect crystal. A strongly bound one soon fills its sites, and then gains less.", "easiest_direction_less_the_perfect_crystal_eV": {"r²SCAN": -2.22, "PBEsol": -2.53, "RPBE": -2.11}, "agreement": "The methods agree on the sign. In r²SCAN, PBEsol and RPBE that flux has a lower activation energy along the boundary. They span 0.42 eV, or 17% of the largest."}, "log10_rates": {"about": "The common logarithm of (kT/h) exp(−E/kT), per second, with that activation energy as E. The prefactor is assumed, and entropies and correlation are left out, so it may be off by a few powers of ten.", "at_100_C": {"easiest direction": {"r²SCAN": -10.3, "PBEsol": -12.2, "RPBE": -8.4, "spread": 3.8}, "perfect crystal": {"r²SCAN": -33.3, "PBEsol": -37.8, "RPBE": -29.8, "spread": 8.0}}, "at_400_C": {"easiest direction": {"r²SCAN": 0.3, "PBEsol": -0.8, "RPBE": 1.3, "spread": 2.1}, "perfect crystal": {"r²SCAN": -12.5, "PBEsol": -14.9, "RPBE": -10.5, "spread": 4.4}}}}, "structures": {"of": "Sn as an interstitial, or on a site beside an interstitial Rh atom, at the boundary, relaxed in r²SCAN", "cell_A": [[7.6012, 6.0093, 0.0], [-7.6012, 6.0093, 0.0], [0.0, 0.0, 23.541]], "boundary_at_z_A": 11.77, "symbols": "Rh Rh Rh Rh Rh Rh Rh Rh Rh Rh Rh Rh Rh Rh Rh Rh Rh Rh Rh Rh Rh Rh Rh Rh Rh Rh Rh Rh Rh Rh Rh Rh Rh Rh Rh Rh Rh Rh Rh Rh Rh Rh Rh Rh Rh Rh Rh Rh Rh Rh Rh Rh Rh Rh Rh Rh Rh Rh Rh Rh Rh Rh Rh Rh Rh Rh Rh Rh Rh Rh Rh Rh Rh Rh Rh Rh Rh Rh Rh Rh Rh Rh Rh Rh Rh Rh Rh Rh Rh Rh Rh Rh Rh Rh Rh Rh Rh Rh Rh Rh Rh Rh Rh Rh Rh Rh Rh Rh Rh Rh Rh Rh Rh Rh Rh Rh Rh Rh Rh Rh Rh Rh Rh Rh Rh Rh Rh Rh Rh Rh Rh Rh Rh Rh Rh Rh Rh Rh Rh Rh Rh Rh Rh Rh Rh Rh Rh Rh Rh Rh Rh Rh Sn", "lowest_form_A": [[-1.9, 8.8, 0.58], [-3.8, 6.89, 0.99], [-1.9, 11.11, 1.77], [-1.9, 8.11, 21.77], [-3.8, 9.9, 22.55], [-1.9, 11.8, 22.96], [1.9, 2.79, 0.58], [0.0, 0.88, 0.99], [1.9, 5.11, 1.77], [1.9, 2.1, 21.77], [0.0, 3.89, 22.55], [1.9, 5.79, 22.96], [1.9, 8.8, 0.58], [0.0, 6.89, 0.99], [1.9, 11.11, 1.77], [1.9, 8.11, 21.77], [0.0, 9.9, 22.55], [1.9, 11.8, 22.96], [5.7, 8.8, 0.58], [3.8, 6.89, 0.99], [5.7, 11.11, 1.77], [5.7, 8.11, 21.77], [3.8, 9.9, 22.55], [5.7, 11.8, 22.96], [-3.8, 9.31, 2.25], [-1.9, 7.51, 2.84], [-3.81, 11.71, 3.46], [-1.9, 9.9, 4.09], [-3.8, 8.1, 4.67], [-1.9, 6.3, 5.25], [-3.81, 10.51, 5.84], [-1.9, 8.7, 6.48], [-3.79, 6.9, 7.08], [-1.9, 11.09, 7.62], [-3.85, 9.32, 8.17], [-1.9, 5.88, 11.25], [-3.82, 11.8, 9.34], [-0.53, 9.72, 10.62], [-3.28, 9.72, 10.62], [-1.9, 9.24, 12.58], [-3.79, 11.14, 12.86], [-1.9, 6.88, 13.58], [-3.85, 8.74, 14.15], [-1.9, 10.54, 14.76], [-3.81, 6.31, 15.3], [-1.9, 8.12, 15.93], [-3.81, 9.92, 16.52], [-1.9, 11.71, 17.1], [-3.81, 7.51, 17.68], [-1.9, 9.32, 18.31], [-3.8, 11.12, 18.9], [-1.9, 6.89, 19.45], [-3.8, 8.7, 20.08], [-1.9, 10.52, 20.71], [-3.8, 6.3, 21.28], [0.0, 3.3, 2.24], [1.91, 1.5, 2.83], [-0.0, 5.69, 3.47], [1.9, 3.88, 4.08], [0.0, 2.1, 4.64], [1.91, 0.3, 5.22], [-0.02, 4.5, 5.86], [1.89, 2.68, 6.46], [0.01, 0.89, 7.01], [1.86, 5.11, 7.6], [-0.0, 3.26, 8.23], [1.95, 1.45, 8.91], [0.0, 5.66, 9.49], [1.82, 3.84, 9.95], [-0.01, 2.05, 10.76], [1.76, 0.04, 11.2], [1.87, 3.25, 12.36], [0.02, 5.07, 12.86], [1.88, 0.91, 13.54], [-0.01, 2.69, 14.07], [1.9, 4.51, 14.69], [-0.01, 0.3, 15.3], [1.88, 2.11, 15.93], [-0.01, 3.91, 16.48], [1.91, 5.7, 17.08], [-0.01, 1.5, 17.69], [1.9, 3.31, 18.31], [-0.0, 5.1, 18.87], [1.9, 0.88, 19.45], [-0.0, 2.7, 20.08], [1.9, 4.51, 20.7], [0.0, 0.3, 21.3], [-0.0, 9.31, 2.25], [1.9, 7.51, 2.83], [0.01, 11.71, 3.46], [1.9, 9.89, 4.08], [-0.01, 8.1, 4.67], [1.89, 6.31, 5.22], [0.0, 10.51, 5.84], [1.91, 8.69, 6.46], [-0.02, 6.9, 7.08], [1.93, 11.12, 7.6], [0.04, 9.32, 8.17], [1.85, 7.46, 8.91], [0.02, 11.79, 9.34], [1.97, 9.85, 9.95], [0.02, 7.5, 11.77], [2.03, 6.06, 11.2], [1.92, 9.27, 12.36], [-0.02, 11.14, 12.86], [1.92, 6.92, 13.54], [0.04, 8.74, 14.15], [1.89, 10.52, 14.69], [0.0, 6.31, 15.29], [1.92, 8.12, 15.93], [0.0, 9.92, 16.52], [1.89, 11.71, 17.08], [0.0, 7.5, 17.68], [1.9, 9.32, 18.31], [-0.0, 11.12, 18.9], [1.9, 6.89, 19.45], [-0.0, 8.7, 20.08], [1.9, 10.52, 20.7], [-0.0, 6.3, 21.28], [3.8, 9.31, 2.24], [5.7, 7.51, 2.84], [3.8, 11.7, 3.47], [5.7, 9.89, 4.08], [3.8, 8.11, 4.64], [5.7, 6.32, 5.24], [3.81, 10.5, 5.86], [5.7, 8.69, 6.45], [3.78, 6.9, 7.01], [5.7, 11.12, 7.65], [3.8, 9.27, 8.23], [5.7, 7.44, 8.84], [3.79, 11.67, 9.49], [5.7, 9.79, 9.91], [3.81, 8.06, 10.76], [5.7, 6.02, 11.12], [5.7, 9.23, 12.34], [3.78, 11.08, 12.86], [5.7, 6.91, 13.5], [3.8, 8.7, 14.07], [5.7, 10.49, 14.66], [3.8, 6.32, 15.3], [5.7, 8.11, 15.89], [3.8, 9.91, 16.48], [5.7, 11.71, 17.06], [3.8, 7.51, 17.69], [5.7, 9.32, 18.29], [3.8, 11.11, 18.87], [5.7, 6.9, 19.47], [3.8, 8.7, 20.08], [5.7, 10.52, 20.7], [3.8, 6.31, 21.3], [-3.83, 7.5, 11.77], [-1.91, 7.71, 9.22]], "top_of_the_easiest_route_A": [[-1.9, 8.8, 0.58], [-3.8, 6.89, 0.99], [-1.9, 11.11, 1.77], [-1.9, 8.11, 21.77], [-3.8, 9.9, 22.55], [-1.9, 11.8, 22.96], [1.9, 2.79, 0.58], [0.0, 0.88, 0.99], [1.9, 5.11, 1.77], [1.9, 2.1, 21.77], [0.0, 3.89, 22.55], [1.9, 5.79, 22.96], [1.9, 8.8, 0.58], [0.0, 6.89, 0.99], [1.9, 11.11, 1.77], [1.9, 8.11, 21.77], [0.0, 9.9, 22.55], [1.9, 11.8, 22.96], [5.7, 8.8, 0.58], [3.8, 6.89, 0.99], [5.7, 11.11, 1.77], [5.7, 8.11, 21.77], [3.8, 9.9, 22.55], [5.7, 11.8, 22.96], [-3.8, 9.32, 2.25], [-1.9, 7.52, 2.84], [-3.8, 11.72, 3.46], [-1.9, 9.91, 4.09], [-3.8, 8.13, 4.66], [-1.9, 6.33, 5.24], [-3.8, 10.53, 5.86], [-1.89, 8.73, 6.47], [-3.78, 6.94, 7.02], [-1.9, 11.15, 7.63], [-3.78, 9.35, 8.25], [-1.89, 7.54, 8.86], [-3.79, 11.78, 9.45], [-1.9, 9.95, 10.01], [-3.82, 8.16, 10.7], [-1.86, 6.32, 11.18], [-2.03, 9.05, 12.35], [-3.85, 11.05, 12.79], [-1.98, 6.8, 13.58], [-3.77, 8.71, 14.17], [-1.88, 10.45, 14.62], [-3.76, 6.25, 15.42], [-1.88, 8.08, 15.93], [-3.8, 9.88, 16.51], [-1.9, 11.68, 17.05], [-3.8, 7.49, 17.71], [-1.89, 9.3, 18.3], [-3.8, 11.1, 18.88], [-1.9, 6.88, 19.46], [-3.8, 8.69, 20.07], [-1.9, 10.5, 20.7], [-3.8, 6.3, 21.29], [0.0, 3.31, 2.25], [1.9, 1.51, 2.84], [0.0, 5.71, 3.46], [1.9, 3.91, 4.08], [0.0, 2.11, 4.65], [1.9, 0.32, 5.24], [0.01, 4.54, 5.83], [1.9, 2.72, 6.46], [0.0, 0.93, 7.04], [1.9, 5.13, 7.63], [0.0, 3.37, 8.2], [1.94, 1.53, 8.82], [0.02, 5.72, 9.49], [2.0, 3.98, 10.02], [0.15, 0.87, 12.71], [1.96, 0.21, 11.07], [1.93, 3.1, 12.43], [-0.03, 5.07, 12.77], [2.53, 0.7, 13.4], [-0.02, 2.84, 14.23], [1.9, 4.44, 14.71], [-0.02, 0.28, 15.28], [1.9, 2.04, 15.89], [-0.01, 3.89, 16.56], [1.86, 5.67, 17.1], [-0.01, 1.47, 17.68], [1.9, 3.29, 18.3], [-0.01, 5.09, 18.92], [1.89, 0.87, 19.44], [-0.01, 2.67, 20.07], [1.9, 4.49, 20.7], [-0.0, 0.29, 21.28], [0.0, 9.32, 2.26], [1.9, 7.52, 2.84], [0.0, 11.71, 3.47], [1.9, 9.91, 4.1], [0.0, 8.12, 4.66], [1.91, 6.33, 5.24], [0.0, 10.53, 5.87], [1.9, 8.73, 6.48], [0.01, 6.93, 7.06], [1.9, 11.15, 7.64], [0.0, 9.32, 8.25], [1.9, 7.52, 8.88], [-0.02, 11.73, 9.43], [1.9, 9.92, 10.0], [0.01, 8.1, 10.7], [1.92, 6.27, 11.21], [1.95, 8.96, 12.35], [-0.01, 10.51, 11.87], [1.87, 6.79, 13.62], [-0.03, 8.65, 14.03], [1.86, 10.48, 14.57], [-0.03, 6.25, 15.29], [1.87, 8.1, 15.89], [-0.0, 9.89, 16.43], [1.87, 11.68, 17.04], [-0.0, 7.48, 17.69], [1.89, 9.29, 18.3], [-0.01, 11.09, 18.87], [1.89, 6.88, 19.46], [-0.0, 8.69, 20.08], [1.9, 10.51, 20.7], [0.0, 6.3, 21.3], [3.8, 9.31, 2.25], [5.7, 7.52, 2.84], [3.8, 11.72, 3.47], [5.7, 9.91, 4.09], [3.8, 8.12, 4.66], [5.7, 6.33, 5.24], [3.8, 10.53, 5.87], [5.71, 8.73, 6.47], [3.79, 6.94, 7.04], [5.72, 11.14, 7.63], [3.8, 9.35, 8.26], [5.68, 7.54, 8.85], [3.83, 11.79, 9.42], [5.62, 10.0, 10.04], [3.81, 8.16, 10.7], [5.62, 6.24, 11.21], [5.77, 9.03, 12.41], [3.87, 10.76, 12.22], [5.45, 6.8, 13.64], [3.76, 8.67, 14.11], [5.63, 10.46, 14.64], [3.75, 6.24, 15.36], [5.68, 8.09, 15.93], [3.77, 9.88, 16.49], [5.72, 11.67, 17.1], [3.78, 7.49, 17.69], [5.68, 9.3, 18.31], [3.78, 11.09, 18.88], [5.69, 6.88, 19.45], [3.79, 8.69, 20.08], [5.7, 10.51, 20.71], [3.8, 6.3, 21.29], [0.01, 2.3, 10.59]]}, "notes_on_the_results": {"doubts": ["For Sn as an interstitial, or on a site beside an interstitial Rh atom, at the boundary: in this narrow cell it can travel through its periodic image, by a closed row of displaced atoms or by leaving a part of itself behind, which is no lone defect's route. Such forms, and the hops whose proposed paths do so, were set aside. ", "For Sn as an interstitial, or on a site beside an interstitial Rh atom, at the boundary: its highest hop along [001] moves 7 atoms at once, by 10.6 Å in all, in a cell only 9.7 Å wide, so its barrier may depend on that width.", "For Sn as an interstitial, or on a site beside an interstitial Rh atom, at the boundary: its highest hop along [1-30] moves 5 atoms at once, by 8.0 Å in all, in a cell only 9.7 Å wide, so its barrier may depend on that width."]}, "run_times": ["search for forms and paths on the learned potential PET-MAD, 29 runs (107 to 153 atoms): 3 to 3,283 s each on 8 vCPUs (AMD EPYC, AMD EPYC 9755, Intel Xeon).", "search for forms and paths on the learned potential PET-MAD, 5 runs (151 to 153 atoms): 52 to 3,373 s each on 16 vCPUs (AMD EPYC, AMD EPYC 9755, Intel Xeon).", "force constants on the learned potential PET-MAD, from which DFT's optimiser starts, 21 runs (151 to 153 atoms): 52 to 245 s each on 8 vCPUs (AMD EPYC, AMD EPYC 9755, Intel Xeon).", "r²SCAN relaxations of forms, paths and saddles in the DFT code, 29 runs (151 to 153 atoms): 11 to 181 s each on one H100.", "r²SCAN single point, with a search for lower electronic states, in the DFT code, 27 runs (107 to 153 atoms): 33 to 55 s each on one H100.", "PBEsol stresses of the perfect crystal, for its lattice, in the DFT code (1 atoms): 6 s on 16 vCPUs (AMD EPYC).", "PBEsol single point, with a search for lower electronic states, in the DFT code, 9 runs (151 to 153 atoms): 24 to 33 s each on one H100.", "RPBE stresses of the perfect crystal, for its lattice, in the DFT code (1 atoms): 5 s on 16 vCPUs (AMD EPYC).", "RPBE single point, with a search for lower electronic states, in the DFT code, 9 runs (151 to 153 atoms): 25 to 41 s each on one H100.", "r²SCAN single point, with a search for lower electronic states, in the DFT code, 2 runs (108 to 152 atoms): 39 to 40 s each on one H200.", "PBEsol single point, with a search for lower electronic states, in the DFT code (152 atoms): 24 s on one H200.", "RPBE single point, with a search for lower electronic states, in the DFT code (152 atoms): 23 s on one H200.", "r²SCAN relaxations of forms, paths and saddles in the DFT code, 5 runs (107 to 108 atoms): 267 to 565 s each on 8 vCPUs (AMD EPYC 9755, Intel Xeon 6975P-C).", "PBEsol single point, with a search for lower electronic states, in the DFT code, 4 runs (107 to 108 atoms): 139 to 427 s each on 8 vCPUs (AMD EPYC, AMD EPYC 9755, Intel Xeon 6975P-C).", "RPBE single point, with a search for lower electronic states, in the DFT code, 4 runs (107 to 108 atoms): 259 to 444 s each on 8 vCPUs (AMD EPYC, AMD EPYC 9755)."]}